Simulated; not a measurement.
{"material": "amorphous SiO₂/largely crystalline HfO₂ with an oxide layer of 50% Sn and 50% W, at 10.9×10¹⁴ cations/cm²", "family": "thinner and thicker dipole layers between amorphous silica and largely crystalline hafnia", "design": {"dopant": "W", "codopant": "Sn", "share": 50, "cations": 12}, "added_cations_1e14_per_cm2": {"Sn": 5.44, "W": 5.44}, "method": "Learned potentials made this structure. NEP89 quenched the two films, and PET-MAD relaxed them, and then, with every mass set to 25 u, melted the middle of the stack at 5000 K, held it at 3200 K for 4.5 ps, cooled it to 1400 K in 9 ps and then to 100 K, and relaxed it. r²SCAN at 500 eV (PAW, Γ point, dipole correction) then relaxed it for up to 12 steps, towards 0.12 eV/Å. Atoms tagged 0 stayed where the potentials put them, and those tagged 2 moved as one body. The undoped stacks' and crystalline oxides' values were calculated beforehand in the DFT code, with the same PAW files. A threshold shift is the vacuum step of a blank, which is the same stack with a layer of HfO₂, less this stack's. The blank's layer has as many cations as this one. What HSE06 adds to the blank is taken from a blank with eight. No cell was tested for whether bonds still join the silica to the hafnia.", "check_against_measurements": "At this dose the method failed its check. With La, Al and Y, mean shifts from the blank were 0.37 V off, where predicting no shift gives 0.29, though the three came out in the measured order. From the stack with no layer, which wasn't the check's zero, they were 0.20 V off. The measured values were interpolated or scaled from other doses, and the other elements and quantities are unchecked at this one. No measured shift was compared for Sn. No measured shift was compared for W.", "limits": "There is no silicon channel, gate metal or fixed charge, and the layer was put at the interface by hand. The potentials have no explicit long-range electrostatics. PET-MAD's energies favour large dipoles more than r²SCAN's do, so it probably exaggerates differences between layers. The slab's free faces can set its gap. The melt's height is fixed by an assumed volume for each oxide, which the added thickness mostly repeats.", "note": "This is one small glass. Its step scatters from glass to glass by 0.6 to 1.2 V, depending on the layer, so only the mean of many is a prediction. A state's shares are as the DFT code divides it among the atoms, and another division would give other shares.", "zero_of_the_shifts": "The blank only adds HfO₂ to HfO₂, which should shift nothing, yet its vacuum step lies 0.41 ± 0.05 V from that of the stack with no layer, for an unknown cause. So the zero of these shifts is unsure by about that much, and those from the blank were mostly more negative than the measured ones.", "threshold_shift_of_all_cells_V": {"mean": -0.424, "standard_error": 0.084, "cells": 115, "mean_from_the_stack_with_no_layer": -0.031}, "r2SCAN": {"vacuum_step_hafnia_less_silica_eV": -1.274, "slab_gap_eV": 2.935, "highest_filled_state_shares": {"O": 0.96, "Si": 0.0, "Hf": 0.03, "Sn": 0.0, "W": 0.01}, "lowest_empty_state_shares": {"O": 0.45, "Si": 0.0, "Hf": 0.03, "Sn": 0.21, "W": 0.31}, "threshold_shift_V": 0.131, "largest_force_left_eV_per_angstrom": 0.669, "dopants": {"Sn": {"effective_coordination_number": 5.13, "oxygen_bond_angstrom": 2.03, "share_of_its_oxygens_on_Si": 0.25, "share_of_its_oxygens_on_Hf": 0.54}, "W": {"effective_coordination_number": 4.24, "oxygen_bond_angstrom": 1.81, "share_of_its_oxygens_on_Si": 0.08, "share_of_its_oxygens_on_Hf": 0.62}}, "Si_O_Si_bridges": 43, "oxygens_on_one_Si": 10, "O_O_bonds": 0}, "structure_from_the_learned_potentials": {"cell_angstrom": [10.5, 10.5, 32.0], "elements": "O O O O O O Si O Si Si Si O O O O O Si Si Si O O O O O O Si Si Si O O O Si O O O O Si O O O O Si O O O O Si Si O O Si Si O O Si O O O O O Si Si Si Si O O O Si O O O Si O O Hf O O Hf O Hf O O O Hf O Hf O O O O Hf O Hf Hf Hf Hf O O O O O O Hf O O O Hf O Hf O O O O Hf O O Hf Hf O O O Hf O O Hf O Hf O O O Hf Hf O O O Hf Hf O O O O Hf O O O O O O O Sn O O O W W O Sn O O O O O W Sn O O O Sn O W O O W O O O O O W O O O O O Sn Sn", "tags": "101110011011010001010010011000100001011110010000100011110011111001010101211122122221221112212111211211222111121122221212211221122111221221112221111111111111111111111111111111111111111111", "positions_angstrom": [[7.667, 2.394, 10.026], [5.072, 6.774, 6.54], [4.533, 6.52, 10.46], [8.583, 2.427, 13.601], [1.19, 5.179, 22.716], [7.881, 7.636, 6.203], [1.552, 8.604, 6.545], [5.964, 8.738, 10.729], [4.256, 5.093, 9.788], [4.148, 9.952, 6.378], [9.125, 7.753, 11.918], [3.029, 4.382, 10.641], [2.979, 3.093, 6.447], [5.795, 2.728, 11.908], [3.766, 5.393, 8.27], [9.77, 1.144, 8.635], [4.413, 2.364, 6.679], [3.308, 10.249, 11.72], [8.202, 1.289, 9.038], [5.659, 4.255, 9.845], [1.189, 4.68, 8.029], [5.832, 3.13, 6.371], [1.228, 8.16, 17.212], [2.469, 7.542, 7.41], [9.342, 5.638, 5.482], [1.673, 5.04, 11.272], [4.485, 0.012, 14.564], [9.357, 4.074, 5.928], [6.7, 7.83, 8.394], [0.802, 9.751, 7.409], [1.2, 6.173, 10.162], [0.252, 5.694, 8.89], [4.373, 0.968, 5.83], [9.897, 6.681, 7.89], [2.63, 5.498, 5.947], [8.446, 7.969, 10.449], [3.447, 0.871, 8.832], [0.758, 3.417, 14.361], [0.608, 9.867, 9.978], [7.866, 4.33, 11.545], [0.34, 4.105, 11.556], [7.42, 2.819, 6.651], [1.883, 1.278, 8.649], [5.295, 7.257, 12.842], [0.444, 3.66, 5.841], [4.423, 2.023, 8.267], [1.805, 4.212, 6.572], [0.62, 0.262, 8.648], [8.212, 8.367, 13.091], [3.784, 10.035, 7.97], [9.432, 7.019, 6.349], [6.34, 7.835, 6.817], [3.468, 8.66, 11.458], [9.483, 5.005, 9.643], [7.213, 8.733, 9.693], [2.066, 5.521, 12.826], [8.34, 2.939, 5.242], [7.462, 1.465, 7.584], [9.448, 6.192, 12.13], [3.716, 0.597, 10.405], [6.706, 3.45, 10.804], [9.373, 4.838, 11.24], [4.83, 7.783, 11.383], [3.541, 6.37, 6.995], [8.438, 3.956, 7.326], [7.677, 10.269, 9.445], [2.795, 9.296, 5.673], [8.838, 0.783, 13.286], [5.598, 9.187, 6.253], [0.046, 8.516, 12.076], [0.24, 7.899, 5.806], [0.399, 9.998, 11.567], [7.831, 3.093, 24.739], [3.693, 4.772, 23.098], [7.546, 6.591, 22.72], [9.261, 8.34, 19.215], [7.83, 10.094, 24.74], [3.992, 1.339, 25.237], [8.433, 1.799, 16.851], [1.327, 6.588, 26.332], [7.874, 1.341, 26.697], [10.359, 6.59, 24.938], [10.358, 3.09, 24.94], [7.593, 3.106, 22.613], [2.622, 4.839, 26.708], [1.327, 3.088, 26.332], [9.01, 8.262, 23.055], [6.177, 3.2, 21.145], [1.285, 1.118, 22.252], [7.874, 4.841, 26.695], [6.581, 3.088, 26.326], [3.754, 6.615, 21.213], [9.244, 4.839, 25.224], [2.334, 3.107, 22.565], [5.024, 1.5, 21.242], [7.819, 9.98, 22.546], [0.181, 1.339, 26.752], [0.839, 3.289, 21.196], [8.881, 3.339, 21.04], [5.435, 1.338, 26.758], [8.999, 1.455, 22.959], [3.691, 8.34, 23.13], [1.327, 10.088, 26.332], [0.18, 4.84, 26.754], [2.581, 6.592, 24.75], [1.07, 1.498, 19.39], [7.334, 8.343, 18.97], [8.966, 4.806, 23.132], [5.107, 8.256, 21.407], [10.357, 10.088, 24.941], [2.932, 10.242, 18.19], [3.707, 1.399, 23.094], [5.105, 10.089, 24.945], [6.581, 6.588, 26.326], [2.622, 1.342, 26.709], [5.434, 8.338, 26.757], [5.123, 3.482, 16.339], [9.244, 1.339, 25.225], [8.669, 1.34, 19.427], [2.579, 3.093, 24.749], [7.832, 6.593, 24.739], [5.031, 4.859, 21.481], [4.025, 10.098, 21.216], [2.622, 8.341, 26.706], [3.994, 8.338, 25.235], [6.251, 6.524, 21.173], [10.076, 1.585, 21.034], [5.434, 4.838, 26.757], [7.873, 8.34, 26.694], [6.415, 8.375, 23.004], [2.571, 10.152, 22.624], [9.663, 2.342, 15.449], [0.18, 8.338, 26.754], [5.105, 3.089, 24.945], [5.556, 9.368, 14.982], [6.581, 10.088, 26.327], [9.245, 8.339, 25.224], [0.855, 1.932, 16.601], [1.33, 8.397, 22.067], [6.503, 1.116, 22.55], [5.106, 6.588, 24.943], [3.992, 4.838, 25.236], [2.579, 10.095, 24.75], [8.906, 6.489, 21.193], [5.155, 7.954, 19.275], [4.76, 5.478, 16.663], [9.645, 0.484, 11.906], [7.256, 0.381, 13.269], [9.421, 6.146, 17.551], [6.593, 8.015, 14.072], [7.397, 6.636, 15.228], [5.051, 5.062, 19.34], [3.054, 10.128, 15.309], [2.727, 9.155, 16.888], [4.693, 6.388, 18.244], [6.781, 6.787, 17.802], [10.108, 8.147, 20.997], [1.416, 5.718, 15.884], [9.049, 4.361, 15.636], [1.783, 0.051, 12.185], [6.029, 0.967, 19.609], [9.757, 0.503, 14.58], [1.918, 4.708, 14.519], [0.893, 6.287, 18.063], [5.963, 2.03, 17.391], [3.396, 3.889, 14.973], [9.55, 10.089, 21.321], [10.17, 4.917, 21.39], [5.002, 1.503, 14.95], [8.022, 5.524, 16.558], [0.649, 6.386, 20.095], [4.27, 0.114, 12.962], [7.298, 1.122, 18.255], [6.432, 4.833, 23.011], [3.66, 3.093, 21.086], [4.077, 8.062, 16.908], [2.886, 6.315, 18.424], [6.26, 3.784, 14.782], [1.614, 2.576, 18.076], [3.328, 2.806, 17.681], [6.979, 4.308, 17.283], [7.259, 9.894, 17.718], [0.882, 4.196, 18.295], [6.953, 9.215, 20.772], [2.436, 6.698, 22.667], [6.466, 2.218, 13.659]]}, "structure_after_r2SCAN": {"cell_angstrom": [10.5, 10.5, 32.0], "elements": "O O O O O O Si O Si Si Si O O O O O Si Si Si O O O O O O Si Si Si O O O Si O O O O Si O O O O Si O O O O Si Si O O Si Si O O Si O O O O O Si Si Si Si O O O Si O O O Si O O Hf O O Hf O Hf O O O Hf O Hf O O O O Hf O Hf Hf Hf Hf O O O O O O Hf O O O Hf O Hf O O O O Hf O O Hf Hf O O O Hf O O Hf O Hf O O O Hf Hf O O O Hf Hf O O O O Hf O O O O O O O Sn O O O W W O Sn O O O O O W Sn O O O Sn O W O O W O O O O O W O O O O O Sn Sn", "tags": "101110011011010001010010011000100001011110010000100011110011111001010101211122122221221112212111211211222111121122221212211221122111221221112221111111111111111111111111111111111111111111", "positions_angstrom": [[7.685, 2.393, 10.039], [5.072, 6.774, 6.54], [4.637, 6.5, 10.457], [8.717, 2.722, 13.679], [1.5, 5.798, 22.766], [7.881, 7.636, 6.203], [1.552, 8.604, 6.545], [6.011, 8.734, 10.743], [4.283, 5.088, 9.791], [4.148, 9.952, 6.378], [9.134, 7.835, 11.869], [3.033, 4.445, 10.657], [2.979, 3.093, 6.447], [5.913, 2.748, 12.021], [3.766, 5.393, 8.27], [9.77, 1.144, 8.635], [4.413, 2.364, 6.679], [3.356, 10.216, 11.679], [8.202, 1.289, 9.038], [5.652, 4.195, 9.876], [1.189, 4.68, 8.029], [5.832, 3.13, 6.371], [1.406, 8.681, 17.353], [2.469, 7.542, 7.41], [9.342, 5.638, 5.482], [1.713, 5.177, 11.283], [4.56, 0.108, 14.452], [9.357, 4.074, 5.928], [6.7, 7.83, 8.394], [0.802, 9.751, 7.409], [1.206, 6.243, 10.124], [0.252, 5.694, 8.89], [4.373, 0.968, 5.83], [9.897, 6.681, 7.89], [2.63, 5.498, 5.947], [8.508, 7.991, 10.372], [3.447, 0.871, 8.832], [0.94, 3.944, 14.451], [0.596, 9.935, 10.021], [7.9, 4.37, 11.536], [0.4, 4.242, 11.637], [7.42, 2.819, 6.651], [1.883, 1.278, 8.649], [5.291, 7.317, 12.869], [0.444, 3.66, 5.841], [4.423, 2.023, 8.267], [1.805, 4.212, 6.572], [0.62, 0.262, 8.648], [8.161, 8.498, 12.955], [3.784, 10.035, 7.97], [9.432, 7.019, 6.349], [6.34, 7.835, 6.817], [3.477, 8.631, 11.365], [9.52, 4.988, 9.668], [7.232, 8.736, 9.68], [2.18, 5.828, 12.75], [8.34, 2.939, 5.242], [7.462, 1.465, 7.584], [9.436, 6.278, 12.127], [3.74, 0.601, 10.388], [6.742, 3.448, 10.845], [9.405, 4.9, 11.275], [4.86, 7.783, 11.372], [3.541, 6.37, 6.995], [8.438, 3.956, 7.326], [7.672, 10.276, 9.437], [2.795, 9.296, 5.673], [9.046, 1.071, 13.453], [5.598, 9.187, 6.253], [0.041, 8.602, 12.098], [0.24, 7.899, 5.806], [0.434, 10.087, 11.619], [8.137, 3.702, 24.805], [3.998, 5.392, 23.152], [7.855, 7.19, 22.787], [9.594, 8.919, 19.297], [8.137, 10.703, 24.806], [4.299, 1.948, 25.303], [8.74, 2.326, 16.961], [1.633, 7.197, 26.398], [8.181, 1.95, 26.763], [10.665, 7.199, 25.004], [10.664, 3.699, 25.006], [7.9, 3.705, 22.672], [2.928, 5.448, 26.774], [1.634, 3.697, 26.398], [9.33, 8.868, 23.113], [6.472, 3.808, 21.215], [1.588, 1.694, 22.297], [8.181, 5.449, 26.761], [6.888, 3.696, 26.392], [4.061, 7.228, 21.261], [9.551, 5.448, 25.29], [2.638, 3.702, 22.633], [5.314, 2.115, 21.3], [8.124, 10.594, 22.605], [0.487, 1.947, 26.818], [1.12, 3.869, 21.316], [9.174, 3.946, 21.089], [5.741, 1.946, 26.824], [9.295, 2.061, 23.023], [3.999, 8.94, 23.192], [1.634, 10.696, 26.398], [0.487, 5.448, 26.82], [2.887, 7.201, 24.816], [1.266, 2.119, 19.464], [7.666, 8.882, 19.066], [9.28, 5.406, 23.192], [5.418, 8.872, 21.478], [10.664, 10.697, 25.007], [2.773, 11.264, 17.856], [4.007, 2.001, 23.155], [5.412, 10.697, 25.011], [6.888, 7.196, 26.392], [2.928, 1.951, 26.775], [5.74, 8.946, 26.823], [5.345, 4.105, 16.515], [9.551, 1.948, 25.291], [8.834, 1.888, 19.536], [2.886, 3.702, 24.815], [8.138, 7.201, 24.805], [5.347, 5.469, 21.536], [4.324, 10.699, 21.273], [2.929, 8.95, 26.772], [4.3, 8.947, 25.301], [6.57, 7.133, 21.223], [10.357, 2.182, 21.073], [5.741, 5.447, 26.823], [8.18, 8.949, 26.76], [6.728, 8.978, 23.065], [2.874, 10.76, 22.693], [9.892, 2.795, 15.485], [0.486, 8.946, 26.82], [5.412, 3.697, 25.011], [5.567, 9.449, 14.982], [6.888, 10.696, 26.393], [9.552, 8.947, 25.29], [1.135, 2.432, 16.568], [1.658, 8.973, 22.093], [6.812, 1.713, 22.58], [5.412, 7.196, 25.009], [4.299, 5.447, 25.302], [2.886, 10.703, 24.816], [9.224, 7.097, 21.274], [5.479, 8.534, 19.357], [5.071, 6.18, 16.686], [9.766, 0.64, 12.048], [7.496, 0.585, 13.566], [9.697, 6.606, 17.621], [6.619, 8.159, 14.024], [7.581, 6.986, 15.273], [5.335, 5.661, 19.369], [3.076, 10.273, 15.14], [2.771, 9.786, 16.908], [4.969, 7.018, 18.315], [7.092, 7.345, 17.871], [10.405, 8.752, 21.091], [1.61, 6.318, 15.841], [9.211, 4.811, 15.717], [1.863, 0.05, 12.205], [6.198, 1.635, 19.596], [10.05, 0.921, 14.703], [2.118, 5.222, 14.541], [1.171, 6.738, 18.103], [6.213, 2.466, 17.243], [3.586, 4.447, 15.098], [9.858, 10.687, 21.394], [10.476, 5.51, 21.449], [5.031, 1.59, 14.825], [8.257, 6.006, 16.668], [0.926, 6.873, 20.106], [4.408, 0.029, 12.851], [7.522, 1.674, 18.288], [6.737, 5.444, 23.066], [3.951, 3.702, 21.153], [4.216, 8.901, 17.261], [3.161, 6.852, 18.444], [6.312, 4.03, 14.843], [1.946, 2.985, 18.05], [3.668, 3.393, 17.756], [7.197, 4.812, 17.425], [7.52, 10.428, 17.819], [1.25, 4.639, 18.208], [7.254, 9.831, 20.826], [2.764, 7.288, 22.735], [6.583, 2.395, 13.821]]}, "run_times": ["melt and quench of 2 cells with the learned potential PET-MAD, 64 runs (186 atoms): 2,515 to 9,291 s each on 4 vCPUs (AMD EPYC, Intel Xeon).", "r²SCAN relaxation, 127 runs (186 atoms): 167 to 864 s each on 16 vCPUs (AMD EPYC, Intel Xeon).", "HSE06 single point, 4 runs (186 atoms): 613 to 890 s each on 16 vCPUs (AMD EPYC)."]}